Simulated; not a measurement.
{"formula": "LaRhSi2", "space_group": "Pnma", "property": "electric field gradients and quadrupole couplings", "method": {"name": "r²SCAN", "program": "dft", "known_error": "In our tests on 74 crystals, 83 quadrupole couplings of various elements lay typically 10% from the measured ones, and within 25% four times in five, though small ones can be far off."}, "notes": ["The gradients are for atoms at rest. Vzz is the tensor's principal value of largest size. A coupling is the size of eQVzz/h, for the isotope's tabulated quadrupole moment Q (Stone, IAEA, INDC(NDS)-0833, 2021). A site's number counts its element's sites in the structure's order."], "caution": "Some of these results are doubtful; see the notes after them.", "structure": {"cell": {"a": 7.183, "b": 4.115, "c": 10.34}, "sites": [["La", "4c", 0.1458, 0.25, 0.1268], ["Rh", "4c", 0.4987, 0.25, 0.8841], ["Si", "4c", 0.1652, 0.25, 0.8212], ["Si", "4c", 0.1809, 0.25, 0.4235]], "relaxed_in": "r²SCAN", "starting_structure": "a calculated one from the Alexandria database"}, "values": {"sites": {"La": {"Vzz_1e21_V_per_m2": 1.79, "asymmetry": 0.26, "Vzz_axis": "towards a neighbouring Si", "isotope": "139La", "quadrupole_coupling_size_MHz": 8.93, "highest_NQR_line_MHz": 1.9}, "Rh": {"Vzz_1e21_V_per_m2": -3.76, "asymmetry": 0.69}, "Si1": {"Vzz_1e21_V_per_m2": 2.95, "asymmetry": 0.72}, "Si2": {"Vzz_1e21_V_per_m2": -1.39, "asymmetry": 0.42}}}, "ground_state": {"method": "r²SCAN", "program": "dft", "energy_above_hull_meV_per_atom": 28, "magnetic_order": "none"}, "notes_on_the_results": {"notes": ["At Rh, Si1 and Si2, a coarser mesh of k-points may change the gradient by up to a quarter, or by 0.04 × 10²¹ V/m² where it is small.", "The remaining notes are on the crystal's structure and ground state.", "Another structure of this formula, one built by analogy with a form of PrRhSi₂, in space group Cmcm, lies 23 meV per atom below the crystal."]}, "run_times": {"this_property": ["r²SCAN single point with electric field gradients, 2 runs (16 atoms): 15 s (288 k-points) and 18 s (630 k-points) on 16 vCPUs (Intel Xeon)."]}}